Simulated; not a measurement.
{"formula": "Sr3Pt2Zn9", "space_group": "Immm", "property": "relaxed structure and formation energy", "method": {"name": "r²SCAN", "program": "dft", "known_error": "On alloys and other crystals with few anions or none in our tests, it missed measured formation enthalpies by 0.05 eV per atom and volumes by 1.5% on average. Its competing phases and elements may have used any of our builds. Put on one zero, their energies agreed within 0.13 meV per atom in nine of ten, but about one magnetic run in fifty ended in another state."}, "notes": ["A learned potential took the relaxation's first steps, and DFT finished it. No distortion of lower symmetry was looked for, except any that an order of spins or orbitals brings, so the crystal may be unstable against one.", "The values with spin–orbit coupling rest on a further run, with no atom moved. All the others leave it out.", "The hull is built from a list of measured and predicted phases of these elements, in the same method. Most of those were relaxed by a learned potential and then loosely by DFT, which in a few left the potential's cell as it was.", "In our tests the cohesive energies of 22 transition metals missed by 0.4 eV per atom on average, and a compound carries its elements' errors in proportion.", "The states at the Fermi level are averaged over about 0.1 eV.", "A label such as Sr1 counts that element's sites, in the structure's order.", "The formation energy is relative to fcc Sr (ferromagnetic in r²SCAN, unlike the real metal; the moments lower that metal by about 8 meV per Sr atom), fcc Pt and hcp Zn.", "Our list of phases has no other structure of this formula, so none was compared."], "structure": {"cell": {"a": 4.39, "b": 9.545, "c": 13.101}, "sites": [["Sr", "2a", 0, 0, 0], ["Sr", "4i", 0, 0, 0.3098], ["Pt", "4h", 0, 0.216, 0.5], ["Zn", "2d", 0.5, 0, 0.5], ["Zn", "8l", 0, 0.2847, 0.1169], ["Zn", "8l", 0, 0.3462, 0.3271]], "relaxed_in": "r²SCAN", "before_relaxation": {"source": "a calculated one from the Alexandria database", "space_group": "Immm", "cell": {"a": 4.402, "b": 9.748, "c": 13.258}, "sites": [["Sr", "2a", 0, 0, 0], ["Sr", "4i", 0, 0, 0.3118], ["Pt", "4h", 0, 0.2167, 0.5], ["Zn", "2d", 0.5, 0, 0.5], ["Zn", "8l", 0, 0.2831, 0.1186], ["Zn", "8l", 0, 0.3525, 0.3282]]}}, "values": {"formation_energy_eV_per_atom": -0.402, "energy_above_hull_meV_per_atom": 70, "cohesive_energy_eV_per_atom": 2.54, "band_gap_eV": 0.0, "states_at_fermi_level_per_eV_per_atom": 0.39, "unenhanced_sommerfeld_coefficient_mJ_per_K2_per_mol_of_atoms": 0.93, "density_g_per_cm3": 7.51, "volume_Å3_per_atom": 19.61, "magnetic_order": "none", "formation_energy_with_spin_orbit_eV_per_atom": -0.394, "band_gap_with_spin_orbit_eV": 0.0, "states_at_fermi_level_with_spin_orbit_per_eV_per_atom": 0.39, "dimensions_of_bonding": 3, "is_polar": false, "nearest_neighbours_Å": {"Zn–Zn": 2.56, "Pt–Zn": 2.58, "Sr–Zn": 3.12}, "neighbours": {"Sr1": "12 Zn (4 at 3.12 and 8 at 3.48 Å) and 4 Pt at 3.49 Å", "Sr2": "12 Zn at 3.16 to 3.32 Å and 2 Pt at 3.23 Å", "Pt": "8 Zn (2 at 2.58, 4 at 2.68 and 2 at 3.01 Å) and 4 Sr (2 at 3.23 and 2 at 3.49 Å)", "Zn1": "4 Zn at 2.56 Å, 4 Pt at 3.01 Å and 4 Sr at 3.32 Å [distorted cuboctahedron]", "Zn2": "5 Zn at 2.56 to 3.06 Å, 2 Pt at 2.68 Å and 3 Sr (1 at 3.12 and 2 at 3.16 Å)", "Zn3": "1 Pt at 2.58 Å, 4 Zn (2 at 2.63, 1 at 2.82 and 1 at 2.94 Å) and 5 Sr (2 at 3.19, 1 at 3.31 and 2 at 3.48 Å)"}, "lowest_mixture_of_other_formulas": [{"formula": "SrPtZn2", "space_group": "Pnma", "share_of_atoms": 0.571, "formation_energy_eV_per_atom": -0.632, "structure_is_by_analogy": true}, {"formula": "SrZn5", "space_group": "Pnma", "share_of_atoms": 0.429, "formation_energy_eV_per_atom": -0.26, "structure_is_from": "the Materials Project"}], "energy_above_that_mixture_meV_per_atom": 70}, "notes_on_the_results": {"notes": ["No lower state came from starting with parallel spins."]}, "run_times": {"relaxation_and_ground_state": ["The learned potential PET-MAD, first guess at the structure, which DFT may not use (14 atoms): 17 s on 4 vCPUs (AMD EPYC).", "r²SCAN single point, 2 runs (14 atoms): 15 s (40 k-points, spin-polarised) and 18 s (135 k-points, light settings) on 4 vCPUs (AMD EPYC).", "r²SCAN single point, 3 runs (14 atoms): from 10 s (135 k-points, spin-polarised, light settings) to 14 s (324 k-points) on 16 vCPUs (AMD EPYC), summing to 34 s.", "r²SCAN relaxation, 2 runs (14 atoms): 13 s (135 k-points, 6 steps) and 20 s (324 k-points, 5 steps) on 16 vCPUs (AMD EPYC).", "r²SCAN single point with band energies (14 atoms, 160 k-points, bands at 135 k-points): 18 s on 16 vCPUs (AMD EPYC).", "r²SCAN single point with density of states (14 atoms, 81 k-points, 648-point k-mesh for the density of states): 13 s on 16 vCPUs (Intel Xeon).", "r²SCAN+SOC single point with density of states (14 atoms, 81 k-points, 648-point k-mesh for the density of states): 33 s on 16 vCPUs (AMD EPYC).", "Together these used 38 vCPU-minutes."]}}